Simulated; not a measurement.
{"formula": "CaPt2GaGe", "space_group": "P4/nmm", "property": "relaxed structure and formation energy", "method": {"name": "r²SCAN", "program": "our DFT code", "known_error": "On alloys and other crystals with few anions or none in our tests, it missed measured formation enthalpies by 0.05 eV per atom and volumes by 1.5% on average. Its competing phases and elements may have used any of our builds. Put on one zero, their energies agreed within 0.13 meV per atom in nine of ten, but about one magnetic run in fifty ended in another state."}, "notes": ["A learned potential took the relaxation's first steps, and DFT finished it. No distortion of lower symmetry was looked for, except any that an order of spins or orbitals brings, so the crystal may be unstable against one.", "The values with spin–orbit coupling rest on a further run, with no atom moved. All the others leave it out. In our tests on six compounds, our DFT code and VASP differed by 0.01 eV per atom on average in the coupling's effect on the formation energy.", "The hull is built from a list of measured and predicted phases of these elements, in the same method. Most of those were relaxed by a learned potential and then loosely by DFT, which in a few left the potential's cell as it was.", "In our tests the cohesive energies of 22 transition metals missed by 0.4 eV per atom on average, and a compound carries its elements' errors in proportion.", "The states at the Fermi level are averaged over about 0.1 eV.", "A label such as Pt1 counts that element's sites, in the structure's order.", "The formation energy is relative to fcc Ca, fcc Pt, α-Ga and diamond Ge."], "values": {"formation_energy_eV_per_atom": -0.871, "energy_above_hull_meV_per_atom": 32, "cohesive_energy_eV_per_atom": 4.9, "band_gap_eV": 0.0, "states_at_fermi_level_per_eV_per_atom": 0.41, "unenhanced_sommerfeld_coefficient_mJ_per_K2_per_mol_of_atoms": 0.96, "density_g_per_cm3": 10.18, "volume_Å3_per_atom": 18.67, "magnetic_order": "none", "formation_energy_with_spin_orbit_eV_per_atom": -0.851, "band_gap_with_spin_orbit_eV": 0.0, "states_at_fermi_level_with_spin_orbit_per_eV_per_atom": 0.41, "dimensions_of_bonding": 3, "is_polar": false, "nearest_neighbours_Å": {"Pt–Ga": 2.48, "Pt–Ge": 2.51, "Ca–Pt": 3.23}, "neighbours": {"Ca": "8 Pt (4 at 3.23 and 4 at 3.40 Å), 4 Ga at 3.24 Å and 4 Ge at 3.33 Å", "Pt1": "4 Ga at 2.54 Å, 4 Pt at 2.98 Å and 4 Ca at 3.40 Å [distorted cuboctahedron]", "Pt2": "1 Ga at 2.48 Å, 4 Ge at 2.51 Å and 4 Ca at 3.23 Å", "Ga": "5 Pt (1 at 2.48 and 4 at 2.54 Å) and 4 Ca at 3.24 Å", "Ge": "4 Pt at 2.51 Å, 4 Ge at 2.98 Å and 4 Ca at 3.33 Å [distorted cuboctahedron]"}, "lowest_mixture_of_other_formulas": [{"formula": "CaPt2Ga2", "space_group": "P4/nmm", "share_of_atoms": 0.5, "formation_energy_eV_per_atom": -0.955, "structure_is_from": "OQMD"}, {"formula": "CaPt2Ge2", "space_group": "P2_1/c", "share_of_atoms": 0.5, "formation_energy_eV_per_atom": -0.848, "structure_is_from": "OQMD"}], "energy_above_that_mixture_meV_per_atom": 31}, "structure": {"origin_choice": 2, "cell": {"a": 4.22, "c": 10.488}, "sites": [["Ca", "2c", 0.25, 0.25, 0.254], ["Pt", "2a", 0.75, 0.25, 0], ["Pt", "2c", 0.25, 0.25, 0.6289], ["Ga", "2c", 0.25, 0.25, 0.8658], ["Ge", "2b", 0.75, 0.25, 0.5]], "relaxed_in": "r²SCAN", "before_relaxation": {"source": "a calculated one from the Open Quantum Materials Database", "space_group": "P4/nmm", "origin_choice": 2, "cell": {"a": 4.315, "c": 10.361}, "sites": [["Ca", "2c", 0.25, 0.25, 0.2515], ["Pt", "2a", 0.75, 0.25, 0], ["Pt", "2c", 0.25, 0.25, 0.6287], ["Ga", "2c", 0.25, 0.25, 0.8693], ["Ge", "2b", 0.75, 0.25, 0.5]]}}, "notes_on_the_results": {"notes": ["The crystal lies 32 meV per atom above another structure of this formula, one from OQMD in space group P4/nmm too but with its atoms arranged differently. That structure has a formation energy of −0.903 eV per atom and 18.6 Å³ per atom, and is listed with 10 atoms in its primitive cell. On its own mesh of k-points, that structure's gap is zero in r²SCAN.", "No lower state came from starting with parallel spins."]}, "run_times": {"relaxation_and_ground_state": ["The learned potential PET-MAD, first guess at the structure, which DFT may not use (10 atoms): 11 s on 4 vCPUs (AMD EPYC).", "Our DFT code, r²SCAN single point, 5 runs (10 atoms): from 10 s (196 k-points, light settings) to 26 s (64 k-points, spin-polarised) on 4 vCPUs (Intel Xeon), summing to 95 s.", "Our DFT code, r²SCAN relaxation (10 atoms, 196 k-points, 11 steps): 55 s on 4 vCPUs (Intel Xeon).", "Our DFT code, r²SCAN single point with band energies (10 atoms, 256 k-points, bands at 126 k-points): 8 s on 16 vCPUs (AMD EPYC).", "Our DFT code, r²SCAN single point with density of states (10 atoms, 147 k-points, 1,176-point k-mesh for the density of states): 16 s on 4 vCPUs (Intel Xeon).", "Our DFT code, r²SCAN+SOC single point with density of states (10 atoms, 147 k-points, 1,176-point k-mesh for the density of states): 20 s on 16 vCPUs (AMD EPYC).", "Together these used 19 vCPU-minutes."]}}